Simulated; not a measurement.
{"material": "amorphous Si₀.₆Hf₀.₄O₁.₄₅N₀.₃₆ on GaN", "family": "amorphous insulators on GaN and silicon carbide", "design": {"channel": "GaN", "host": "Si", "guest": "Hf", "share": 0.4, "nitrogen": 0.2}, "what": "one periodic stack of amorphous Si₀.₆Hf₀.₄O₁.₄₅N₀.₃₆ and GaN(0001), with two interfaces", "formula": "Ga120Hf16H18N136O65Si24", "method": "Quenched from the melt with the learned potential PET-MAD, and partly relaxed in r²SCAN with the channel's inner planes held. The barriers use this stack's line-up, HSE06 edges for the channel, and dielectric-dependent PBE0 edges for the vibrating glass. The channel is two mirrored halves, whose backs are capped with hydrogen and face each other across a gap.", "check_against_measurements": {"summary": "Barriers for holes were compared with 18 photoemission values from three groups, mostly of simple oxides on GaN. A change of insulator within one group's values was 0.63 eV off, against 1.03 eV for predicting no change, but among the metal oxides alone it was hardly better than predicting no change. Barriers for electrons failed the same check (1.6 eV off, no better than no change), and oxynitrides, the interface's own dipole and the other properties are unchecked.", "properties": {"barrier for holes": {"bar": "missed, with an error in a change of 0.63 eV, where 0.5 was allowed and predicting no change gives 1.03", "least_change_taken_as_resolved": "0.65 eV"}}, "failed": {"barrier for electrons": "an error in a change of 1.63 eV, against a bar of 0.50 and 1.60 for predicting no change"}}, "known_limit": "Against 12 measured cases on GaN and SiC, ten of this method's conduction edges were within about 0.8 eV, as often high as low. MgO's was about 3 eV too low, and that of an oxide of Al and Ti 1.5 eV too high. So a change in the barrier for electrons between insulators was no better than predicting none.", "caveats": ["By our own rule, a cell is partly crystallised if its cations' strongest Bragg peak is over half a perfect crystal's. Glassy ones have 0.15 to 0.4 of it, and some lie between.", "The hybrid's gaps of these glasses can miss those of real films by about 2 eV either way. Silica's is 9.9 eV against a measured 8.9 (Afanas'ev and Stesmans, 2000), and MgO's barriers on GaN are 2.3 eV for holes and 0.1 for electrons, against a measured 1.2 and 2.8 (Supardan and colleagues, 2019)."], "against_photoemission": "This very pair wasn't compared. In the check's SiO₂ on GaN, the barrier for holes is within 0.1 eV of the median of 2 series of measurements (whose values span 1.2 eV). Nitrogen moves the valence edge, and this design may miss by another amount.", "quench_ps": 13.8, "partly_crystallised": false, "strongest_bragg_peak_of_the_cations": 0.242, "barriers_ev": {"electrons": 3.008, "holes": 0.143}, "r2scan_gap_at_one_k_point_ev": 0.857, "largest_force_left_ev_angstrom": 0.114, "structure_from_learned_potential": {"lattice_angstrom": [[9.567, 5.524, 0.0], [-9.567, 5.524, 0.0], [0.0, 0.0, 46.655]], "sites_fractional": [["Ga", 0.9983, 0.5026, 0.6016], ["Ga", 0.1692, 0.8363, 0.6007], ["Ga", 0.9984, 0.0018, 0.5987], ["Ga", 0.1676, 0.3325, 0.6023], ["Ga", 0.3313, 0.6688, 0.6009], ["Ga", 0.3348, 0.1662, 0.6052], ["Ga", 0.5043, 0.5036, 0.6016], ["Ga", 0.661, 0.8306, 0.6006], ["Ga", 0.4981, 0.0026, 0.6], ["Ga", 0.6673, 0.3335, 0.6], ["Ga", 0.8381, 0.6747, 0.604], ["Ga", 0.8291, 0.1695, 0.6009], ["N", 0.1642, 0.6681, 0.587], ["N", 0.3325, 0.0045, 0.5868], ["N", 0.1701, 0.1683, 0.589], ["N", 0.3337, 0.4996, 0.5882], ["N", 0.4974, 0.8347, 0.5872], ["N", 0.4974, 0.3309, 0.5885], ["N", 0.6715, 0.6699, 0.5875], ["N", 0.8303, 0.002, 0.588], ["N", 0.6666, 0.1685, 0.586], ["N", 0.8322, 0.5049, 0.5888], ["N", 0.0007, 0.8359, 0.5869], ["N", 0.0002, 0.333, 0.5884], ["Ga", 0.1664, 0.6671, 0.5456], ["Ga", 0.333, 0.0012, 0.5456], ["Ga", 0.1687, 0.1675, 0.5462], ["Ga", 0.3335, 0.4998, 0.5461], ["Ga", 0.4995, 0.8334, 0.5455], ["Ga", 0.4987, 0.3321, 0.5463], ["Ga", 0.668, 0.6669, 0.5459], ["Ga", 0.8324, 0.0002, 0.5457], ["Ga", 0.6666, 0.1668, 0.545], ["Ga", 0.8334, 0.5015, 0.5463], ["Ga", 0.9998, 0.8326, 0.5456], ["Ga", 0.0003, 0.3333, 0.5461], ["N", 0.0, 0.5, 0.532], ["N", 0.1667, 0.8333, 0.532], ["N", 0.0, 0.0, 0.532], ["N", 0.1667, 0.3333, 0.532], ["N", 0.3333, 0.6667, 0.532], ["N", 0.3333, 0.1667, 0.532], ["N", 0.5, 0.5, 0.532], ["N", 0.6667, 0.8333, 0.532], ["N", 0.5, 0.0, 0.532], ["N", 0.6667, 0.3333, 0.532], ["N", 0.8333, 0.6667, 0.532], ["N", 0.8333, 0.1667, 0.532], ["Ga", 0.0, 0.5, 0.49], ["Ga", 0.1667, 0.8333, 0.49], ["Ga", 0.0, 0.0, 0.49], ["Ga", 0.1667, 0.3333, 0.49], ["Ga", 0.3333, 0.6667, 0.49], ["Ga", 0.3333, 0.1667, 0.49], ["Ga", 0.5, 0.5, 0.49], ["Ga", 0.6667, 0.8333, 0.49], ["Ga", 0.5, 0.0, 0.49], ["Ga", 0.6667, 0.3333, 0.49], ["Ga", 0.8333, 0.6667, 0.49], ["Ga", 0.8333, 0.1667, 0.49], ["N", 0.1667, 0.6667, 0.4763], ["N", 0.3333, 1.0, 0.4763], ["N", 0.1667, 0.1667, 0.4763], ["N", 0.3333, 0.5, 0.4763], ["N", 0.5, 0.8333, 0.4763], ["N", 0.5, 0.3333, 0.4763], ["N", 0.6667, 0.6667, 0.4763], ["N", 0.8333, 1.0, 0.4763], ["N", 0.6667, 0.1667, 0.4763], ["N", 0.8333, 0.5, 0.4763], ["N", 0.0, 0.8333, 0.4763], ["N", 1.0, 0.3333, 0.4763], ["Ga", 0.1667, 0.6667, 0.4344], ["Ga", 0.3333, 1.0, 0.4344], ["Ga", 0.1667, 0.1667, 0.4344], ["Ga", 0.3333, 0.5, 0.4344], ["Ga", 0.5, 0.8333, 0.4344], ["Ga", 0.5, 0.3333, 0.4344], ["Ga", 0.6667, 0.6667, 0.4344], ["Ga", 0.8333, 1.0, 0.4344], ["Ga", 0.6667, 0.1667, 0.4344], ["Ga", 0.8333, 0.5, 0.4344], ["Ga", 0.0, 0.8333, 0.4344], ["Ga", 1.0, 0.3333, 0.4344], ["N", 0.0, 0.5, 0.4207], ["N", 0.1667, 0.8333, 0.4207], ["N", 0.0, 0.0, 0.4207], ["N", 0.1667, 0.3333, 0.4207], ["N", 0.3333, 0.6667, 0.4207], ["N", 0.3333, 0.1667, 0.4207], ["N", 0.5, 0.5, 0.4207], ["N", 0.6667, 0.8333, 0.4207], ["N", 0.5, 0.0, 0.4207], ["N", 0.6667, 0.3333, 0.4207], ["N", 0.8333, 0.6667, 0.4207], ["N", 0.8333, 0.1667, 0.4207], ["Ga", 0.0, 0.5, 0.3787], ["Ga", 0.1667, 0.8333, 0.3787], ["Ga", 0.0, 0.0, 0.3787], ["Ga", 0.1667, 0.3333, 0.3787], ["Ga", 0.3333, 0.6667, 0.3787], ["Ga", 0.3333, 0.1667, 0.3787], ["Ga", 0.5, 0.5, 0.3787], ["Ga", 0.6667, 0.8333, 0.3787], ["Ga", 0.5, 0.0, 0.3787], ["Ga", 0.6667, 0.3333, 0.3787], ["Ga", 0.8333, 0.6667, 0.3787], ["Ga", 0.8333, 0.1667, 0.3787], ["N", 0.1667, 0.6667, 0.365], ["N", 0.3333, 1.0, 0.365], ["N", 0.1667, 0.1667, 0.365], ["N", 0.3333, 0.5, 0.365], ["N", 0.5, 0.8333, 0.365], ["N", 0.5, 0.3333, 0.365], ["N", 0.6667, 0.6667, 0.365], ["N", 0.8333, 1.0, 0.365], ["N", 0.6667, 0.1667, 0.365], ["N", 0.8333, 0.5, 0.365], ["N", 0.0, 0.8333, 0.365], ["N", 1.0, 0.3333, 0.365], ["H", 0.3333, 1.0, 0.3431], ["H", 0.1667, 0.1667, 0.3431], ["H", 0.3333, 0.5, 0.3431], ["H", 0.5, 0.8333, 0.3431], ["H", 0.6667, 0.6667, 0.3431], ["H", 0.6667, 0.1667, 0.3431], ["H", 0.8333, 0.5, 0.3431], ["H", 0.0, 0.8333, 0.3431], ["H", 1.0, 0.3333, 0.3431], ["Ga", 0.9991, 0.5012, 0.9972], ["Ga", 0.1735, 0.8388, 0.9985], ["Ga", 0.0023, 0.0002, 0.0001], ["Ga", 0.1696, 0.3346, 0.0056], ["Ga", 0.3431, 0.6745, 0.9971], ["Ga", 0.3354, 0.1672, 0.0023], ["Ga", 0.5063, 0.4952, 0.0008], ["Ga", 0.6691, 0.8325, 0.0009], ["Ga", 0.5039, 0.0026, 0.003], ["Ga", 0.6634, 0.3272, 0.9993], ["Ga", 0.8331, 0.6636, 0.0067], ["Ga", 0.8337, 0.1625, 0.0016], ["N", 0.1709, 0.6679, 0.0104], ["N", 0.3338, 0.9991, 0.0152], ["N", 0.1665, 0.1677, 0.0153], ["N", 0.3387, 0.5042, 0.0115], ["N", 0.5032, 0.8335, 0.0146], ["N", 0.5022, 0.3295, 0.016], ["N", 0.6675, 0.6643, 0.0152], ["N", 0.8369, 0.9967, 0.0143], ["N", 0.6712, 0.1691, 0.0153], ["N", 0.8311, 0.4949, 0.0135], ["N", 0.0031, 0.831, 0.0132], ["N", 0.0025, 0.3366, 0.0126], ["Ga", 0.1677, 0.6673, 0.0542], ["Ga", 0.3333, 0.9997, 0.0564], ["Ga", 0.1668, 0.1659, 0.0569], ["Ga", 0.3356, 0.5024, 0.0557], ["Ga", 0.5003, 0.8332, 0.056], ["Ga", 0.5008, 0.3325, 0.0566], ["Ga", 0.6658, 0.6665, 0.0568], ["Ga", 0.8337, 0.9992, 0.0559], ["Ga", 0.6668, 0.1674, 0.0564], ["Ga", 0.8324, 0.4972, 0.056], ["Ga", 0.0021, 0.8344, 0.0561], ["Ga", 0.9991, 0.334, 0.0559], ["N", 0.0, 0.5, 0.0694], ["N", 0.1667, 0.8333, 0.0694], ["N", 0.0, 0.0, 0.0694], ["N", 0.1667, 0.3333, 0.0694], ["N", 0.3333, 0.6667, 0.0694], ["N", 0.3333, 0.1667, 0.0694], ["N", 0.5, 0.5, 0.0694], ["N", 0.6667, 0.8333, 0.0694], ["N", 0.5, 0.0, 0.0694], ["N", 0.6667, 0.3333, 0.0694], ["N", 0.8333, 0.6667, 0.0694], ["N", 0.8333, 0.1667, 0.0694], ["Ga", 0.0, 0.5, 0.1113], ["Ga", 0.1667, 0.8333, 0.1113], ["Ga", 0.0, 0.0, 0.1113], ["Ga", 0.1667, 0.3333, 0.1113], ["Ga", 0.3333, 0.6667, 0.1113], ["Ga", 0.3333, 0.1667, 0.1113], ["Ga", 0.5, 0.5, 0.1113], ["Ga", 0.6667, 0.8333, 0.1113], ["Ga", 0.5, 0.0, 0.1113], ["Ga", 0.6667, 0.3333, 0.1113], ["Ga", 0.8333, 0.6667, 0.1113], ["Ga", 0.8333, 0.1667, 0.1113], ["N", 0.1667, 0.6667, 0.1251], ["N", 0.3333, 1.0, 0.1251], ["N", 0.1667, 0.1667, 0.1251], ["N", 0.3333, 0.5, 0.1251], ["N", 0.5, 0.8333, 0.1251], ["N", 0.5, 0.3333, 0.1251], ["N", 0.6667, 0.6667, 0.1251], ["N", 0.8333, 1.0, 0.1251], ["N", 0.6667, 0.1667, 0.1251], ["N", 0.8333, 0.5, 0.1251], ["N", 0.0, 0.8333, 0.1251], ["N", 1.0, 0.3333, 0.1251], ["Ga", 0.1667, 0.6667, 0.167], ["Ga", 0.3333, 1.0, 0.167], ["Ga", 0.1667, 0.1667, 0.167], ["Ga", 0.3333, 0.5, 0.167], ["Ga", 0.5, 0.8333, 0.167], ["Ga", 0.5, 0.3333, 0.167], ["Ga", 0.6667, 0.6667, 0.167], ["Ga", 0.8333, 1.0, 0.167], ["Ga", 0.6667, 0.1667, 0.167], ["Ga", 0.8333, 0.5, 0.167], ["Ga", 0.0, 0.8333, 0.167], ["Ga", 1.0, 0.3333, 0.167], ["N", 0.0, 0.5, 0.1807], ["N", 0.1667, 0.8333, 0.1807], ["N", 0.0, 0.0, 0.1807], ["N", 0.1667, 0.3333, 0.1807], ["N", 0.3333, 0.6667, 0.1807], ["N", 0.3333, 0.1667, 0.1807], ["N", 0.5, 0.5, 0.1807], ["N", 0.6667, 0.8333, 0.1807], ["N", 0.5, 0.0, 0.1807], ["N", 0.6667, 0.3333, 0.1807], ["N", 0.8333, 0.6667, 0.1807], ["N", 0.8333, 0.1667, 0.1807], ["Ga", 0.0, 0.5, 0.2227], ["Ga", 0.1667, 0.8333, 0.2227], ["Ga", 0.0, 0.0, 0.2227], ["Ga", 0.1667, 0.3333, 0.2227], ["Ga", 0.3333, 0.6667, 0.2227], ["Ga", 0.3333, 0.1667, 0.2227], ["Ga", 0.5, 0.5, 0.2227], ["Ga", 0.6667, 0.8333, 0.2227], ["Ga", 0.5, 0.0, 0.2227], ["Ga", 0.6667, 0.3333, 0.2227], ["Ga", 0.8333, 0.6667, 0.2227], ["Ga", 0.8333, 0.1667, 0.2227], ["N", 0.1667, 0.6667, 0.2364], ["N", 0.3333, 1.0, 0.2364], ["N", 0.1667, 0.1667, 0.2364], ["N", 0.3333, 0.5, 0.2364], ["N", 0.5, 0.8333, 0.2364], ["N", 0.5, 0.3333, 0.2364], ["N", 0.6667, 0.6667, 0.2364], ["N", 0.8333, 1.0, 0.2364], ["N", 0.6667, 0.1667, 0.2364], ["N", 0.8333, 0.5, 0.2364], ["N", 0.0, 0.8333, 0.2364], ["N", 1.0, 0.3333, 0.2364], ["H", 0.3333, 1.0, 0.2583], ["H", 0.1667, 0.1667, 0.2583], ["H", 0.3333, 0.5, 0.2583], ["H", 0.5, 0.8333, 0.2583], ["H", 0.6667, 0.6667, 0.2583], ["H", 0.6667, 0.1667, 0.2583], ["H", 0.8333, 0.5, 0.2583], ["H", 0.0, 0.8333, 0.2583], ["H", 1.0, 0.3333, 0.2583], ["O", 0.5305, 0.4589, 0.9643], ["Hf", 0.3799, 0.8835, 0.9319], ["O", 0.3369, 0.5532, 0.7401], ["O", 0.0036, 0.6019, 0.7369], ["N", 0.3367, 0.1639, 0.6516], ["O", 0.6175, 0.313, 0.7429], ["O", 0.4007, 0.3537, 0.7549], ["O", 0.6586, 0.7888, 0.9635], ["O", 0.082, 0.0543, 0.7985], ["O", 0.4674, 0.3226, 0.9159], ["O", 0.2847, 0.0319, 0.8676], ["N", 0.3309, 0.1766, 0.9623], ["Si", 0.9846, 0.4827, 0.9278], ["Si", 0.8898, 0.6446, 0.8838], ["Si", 0.1696, 0.9136, 0.8893], ["N", 0.2918, 0.4101, 0.8825], ["O", 0.7422, 0.6127, 0.8976], ["O", 0.8558, 0.5819, 0.8516], ["Hf", 0.1355, 0.151, 0.6727], ["Hf", 0.5134, 0.1226, 0.8683], ["O", 0.4922, 0.795, 0.711], ["Si", 0.6436, 0.1529, 0.6549], ["N", 0.3562, 0.1348, 0.7203], ["Si", 0.452, 0.7217, 0.7444], ["O", 0.8418, 0.3208, 0.9179], ["O", 0.1327, 0.1239, 0.7467], ["Si", 0.6279, 0.7357, 0.8361], ["Si", 0.2888, 0.2277, 0.7351], ["Hf", 0.587, 0.5122, 0.741], ["N", 0.5737, 0.4933, 0.6984], ["Si", 0.2606, 0.4669, 0.7118], ["O", 0.2235, 0.5909, 0.868], ["Hf", 0.7969, 0.9747, 0.6668], ["O", 0.006, 0.3388, 0.8749], ["O", 0.9564, 0.5802, 0.9058], ["O", 0.8712, 0.9149, 0.7645], ["O", 0.0764, 0.948, 0.6836], ["O", 0.3913, 0.7237, 0.9576], ["O", 0.3905, 0.066, 0.7766], ["Si", 0.8586, 0.2751, 0.7865], ["O", 0.6212, 0.2841, 0.9592], ["N", 0.1792, 0.8747, 0.6406], ["N", 0.7885, 0.6353, 0.7623], ["N", 0.5671, 0.8837, 0.9177], ["Hf", 0.5625, 0.6486, 0.6718], ["O", 0.6922, 0.8435, 0.8647], ["O", 0.6039, 0.2259, 0.6869], ["O", 0.652, 0.8191, 0.64], ["N", 0.1103, 0.4678, 0.7051], ["O", 0.3128, 0.653, 0.6395], ["Hf", 0.5854, 0.221, 0.7842], ["Hf", 0.2571, 0.2142, 0.8754], ["O", 0.9527, 0.5097, 0.9605], ["Hf", 0.5374, 0.505, 0.8935], ["O", 0.2114, 0.8945, 0.9589], ["O", 0.3599, 0.9276, 0.6866], ["Hf", 0.3367, 0.5495, 0.842], ["Si", 0.968, 0.6896, 0.7611], ["O", 0.5012, 0.6158, 0.9208], ["O", 0.7328, 0.8127, 0.6904], ["O", 0.9925, 0.9957, 0.6399], ["Si", 0.0168, 0.4624, 0.7341], ["Si", 0.3361, 0.9978, 0.6551], ["O", 0.211, 0.419, 0.8146], ["Hf", 0.5306, 0.3561, 0.6637], ["O", 0.6671, 0.3096, 0.6404], ["Si", 0.4713, 0.3047, 0.8301], ["N", 0.0887, 0.8641, 0.7568], ["Hf", 0.0908, 0.2123, 0.8197], ["Hf", 0.1595, 0.4965, 0.6591], ["O", 0.9205, 0.2192, 0.8112], ["Si", 0.539, 0.7481, 0.94], ["Si", 0.1899, 0.0313, 0.9489], ["O", 0.1784, 0.0347, 0.9136], ["O", 0.4983, 0.1714, 0.8258], ["Si", 0.7434, 0.7615, 0.7745], ["O", 0.9874, 0.6509, 0.7938], ["O", 0.5277, 0.0428, 0.7277], ["O", 0.0755, 0.14, 0.8595], ["O", 0.2454, 0.3071, 0.7088], ["N", 0.4896, 0.0321, 0.6394], ["O", 0.3661, 0.7972, 0.7558], ["N", 0.9653, 0.3484, 0.7588], ["Si", 0.5295, 0.1911, 0.719], ["O", 0.7024, 0.1407, 0.7785], ["O", 0.9624, 0.1287, 0.6863], ["Si", 0.5028, 0.9383, 0.7001], ["O", 0.2354, 0.8272, 0.9029], ["O", 0.0087, 0.8129, 0.8811], ["O", 0.6441, 0.0244, 0.681], ["O", 0.0034, 0.4906, 0.6404], ["O", 0.7903, 0.3724, 0.7998], ["O", 0.4863, 0.7307, 0.8248], ["Si", 0.847, 0.2603, 0.8848], ["Si", 0.486, 0.3092, 0.9495], ["N", 0.1309, 0.4784, 0.9242], ["O", 0.5425, 0.5783, 0.8527], ["O", 0.4984, 0.3224, 0.865], ["O", 0.1581, 0.3196, 0.644], ["O", 0.5771, 0.4083, 0.806], ["N", 0.5872, 0.7029, 0.7569], ["O", 0.3096, 0.2616, 0.8313], ["O", 0.0452, 0.0046, 0.9626], ["O", 0.3537, 0.5451, 0.684], ["O", 0.4919, 0.0793, 0.9121], ["Hf", 0.6772, 0.1331, 0.9369], ["O", 0.8105, 0.1412, 0.9638], ["Si", 0.1647, 0.4577, 0.8904], ["Si", 0.6431, 0.9342, 0.8838], ["Si", 0.0298, 0.8655, 0.653], ["O", 0.7758, 0.0918, 0.8954], ["O", 0.7811, 0.1475, 0.6408], ["O", 0.8911, 0.7242, 0.643], ["Si", 0.0416, 0.986, 0.767], ["Hf", 0.2997, 0.9371, 0.7469], ["N", 0.7376, 0.7318, 0.8113], ["Hf", 0.8009, 0.5657, 0.8114], ["N", 0.5391, 0.5092, 0.6407], ["O", 0.721, 0.2595, 0.8679], ["O", 0.5112, 0.0086, 0.9641], ["O", 0.5413, 0.964, 0.864]]}, "structure_after_r2scan": {"lattice_angstrom": [[9.567, 5.524, 0.0], [-9.567, 5.524, 0.0], [0.0, 0.0, 46.655]], "sites_fractional": [["Ga", 0.997, 0.5013, 0.6012], ["Ga", 0.1669, 0.8351, 0.6002], ["Ga", 0.9966, 0.0003, 0.5985], ["Ga", 0.1658, 0.3312, 0.6022], ["Ga", 0.3295, 0.6668, 0.6008], ["Ga", 0.3324, 0.1647, 0.6053], ["Ga", 0.5027, 0.5023, 0.602], ["Ga", 0.6596, 0.8293, 0.6008], ["Ga", 0.4957, 0.0013, 0.5998], ["Ga", 0.6654, 0.3323, 0.6004], ["Ga", 0.8358, 0.6727, 0.6035], ["Ga", 0.8267, 0.1681, 0.6012], ["N", 0.1629, 0.667, 0.5868], ["N", 0.3306, 0.0035, 0.5864], ["N", 0.1681, 0.167, 0.5887], ["N", 0.3323, 0.4982, 0.5881], ["N", 0.496, 0.8333, 0.5872], ["N", 0.4962, 0.33, 0.5885], ["N", 0.6697, 0.6687, 0.5874], ["N", 0.8284, 0.0011, 0.5881], ["N", 0.6649, 0.1678, 0.586], ["N", 0.8304, 0.5031, 0.5887], ["N", 0.9986, 0.8347, 0.5865], ["N", 0.9981, 0.3312, 0.5882], ["Ga", 0.1664, 0.667, 0.5456], ["Ga", 0.3329, 0.0013, 0.5456], ["Ga", 0.1686, 0.1675, 0.5463], ["Ga", 0.3334, 0.4996, 0.5463], ["Ga", 0.4993, 0.8333, 0.5457], ["Ga", 0.4986, 0.332, 0.5465], ["Ga", 0.6677, 0.6667, 0.5461], ["Ga", 0.832, 0.0002, 0.5459], ["Ga", 0.6665, 0.1669, 0.5451], ["Ga", 0.833, 0.5012, 0.5464], ["Ga", 0.9996, 0.8326, 0.5454], ["Ga", 0.0, 0.3329, 0.5462], ["N", 0.0, 0.5, 0.532], ["N", 0.1667, 0.8333, 0.532], ["N", 0.0, 0.0, 0.532], ["N", 0.1667, 0.3333, 0.532], ["N", 0.3333, 0.6667, 0.532], ["N", 0.3333, 0.1667, 0.532], ["N", 0.5, 0.5, 0.532], ["N", 0.6667, 0.8333, 0.532], ["N", 0.5, 0.0, 0.532], ["N", 0.6667, 0.3333, 0.532], ["N", 0.8333, 0.6667, 0.532], ["N", 0.8333, 0.1667, 0.532], ["Ga", 0.0, 0.5, 0.49], ["Ga", 0.1667, 0.8333, 0.49], ["Ga", 0.0, 0.0, 0.49], ["Ga", 0.1667, 0.3333, 0.49], ["Ga", 0.3333, 0.6667, 0.49], ["Ga", 0.3333, 0.1667, 0.49], ["Ga", 0.5, 0.5, 0.49], ["Ga", 0.6667, 0.8333, 0.49], ["Ga", 0.5, 0.0, 0.49], ["Ga", 0.6667, 0.3333, 0.49], ["Ga", 0.8333, 0.6667, 0.49], ["Ga", 0.8333, 0.1667, 0.49], ["N", 0.1667, 0.6667, 0.4763], ["N", 0.3333, 1.0, 0.4763], ["N", 0.1667, 0.1667, 0.4763], ["N", 0.3333, 0.5, 0.4763], ["N", 0.5, 0.8333, 0.4763], ["N", 0.5, 0.3333, 0.4763], ["N", 0.6667, 0.6667, 0.4763], ["N", 0.8333, 1.0, 0.4763], ["N", 0.6667, 0.1667, 0.4763], ["N", 0.8333, 0.5, 0.4763], ["N", 0.0, 0.8333, 0.4763], ["N", 1.0, 0.3333, 0.4763], ["Ga", 0.1667, 0.6667, 0.4344], ["Ga", 0.3333, 1.0, 0.4344], ["Ga", 0.1667, 0.1667, 0.4344], ["Ga", 0.3333, 0.5, 0.4344], ["Ga", 0.5, 0.8333, 0.4344], ["Ga", 0.5, 0.3333, 0.4344], ["Ga", 0.6667, 0.6667, 0.4344], ["Ga", 0.8333, 1.0, 0.4344], ["Ga", 0.6667, 0.1667, 0.4344], ["Ga", 0.8333, 0.5, 0.4344], ["Ga", 0.0, 0.8333, 0.4344], ["Ga", 1.0, 0.3333, 0.4344], ["N", 0.0, 0.5, 0.4207], ["N", 0.1667, 0.8333, 0.4207], ["N", 0.0, 0.0, 0.4207], ["N", 0.1667, 0.3333, 0.4207], ["N", 0.3333, 0.6667, 0.4207], ["N", 0.3333, 0.1667, 0.4207], ["N", 0.5, 0.5, 0.4207], ["N", 0.6667, 0.8333, 0.4207], ["N", 0.5, 0.0, 0.4207], ["N", 0.6667, 0.3333, 0.4207], ["N", 0.8333, 0.6667, 0.4207], ["N", 0.8333, 0.1667, 0.4207], ["Ga", 0.0, 0.5, 0.3787], ["Ga", 0.1667, 0.8333, 0.3787], ["Ga", 0.0, 0.0, 0.3787], ["Ga", 0.1667, 0.3333, 0.3787], ["Ga", 0.3333, 0.6667, 0.3787], ["Ga", 0.3333, 0.1667, 0.3787], ["Ga", 0.5, 0.5, 0.3787], ["Ga", 0.6667, 0.8333, 0.3787], ["Ga", 0.5, 0.0, 0.3787], ["Ga", 0.6667, 0.3333, 0.3787], ["Ga", 0.8333, 0.6667, 0.3787], ["Ga", 0.8333, 0.1667, 0.3787], ["N", 0.1667, 0.6667, 0.365], ["N", 0.3333, 1.0, 0.365], ["N", 0.1667, 0.1667, 0.365], ["N", 0.3333, 0.5, 0.365], ["N", 0.5, 0.8333, 0.365], ["N", 0.5, 0.3333, 0.365], ["N", 0.6667, 0.6667, 0.365], ["N", 0.8333, 1.0, 0.365], ["N", 0.6667, 0.1667, 0.365], ["N", 0.8333, 0.5, 0.365], ["N", 0.0, 0.8333, 0.365], ["N", 1.0, 0.3333, 0.365], ["H", 0.3333, 1.0, 0.3431], ["H", 0.1667, 0.1667, 0.3431], ["H", 0.3333, 0.5, 0.3431], ["H", 0.5, 0.8333, 0.3431], ["H", 0.6667, 0.6667, 0.3431], ["H", 0.6667, 0.1667, 0.3431], ["H", 0.8333, 0.5, 0.3431], ["H", 0.0, 0.8333, 0.3431], ["H", 1.0, 0.3333, 0.3431], ["Ga", 0.9984, 0.5015, 0.9965], ["Ga", 0.1732, 0.8396, 0.9979], ["Ga", 0.0018, 0.0006, 0.9998], ["Ga", 0.1694, 0.3348, 0.0048], ["Ga", 0.3435, 0.6754, 0.9965], ["Ga", 0.3351, 0.1677, 0.0015], ["Ga", 0.5061, 0.4954, 0.0002], ["Ga", 0.6686, 0.8325, 0.0003], ["Ga", 0.5037, 0.003, 0.0022], ["Ga", 0.6627, 0.3272, 0.9985], ["Ga", 0.8329, 0.6636, 0.0056], ["Ga", 0.8329, 0.1628, 0.0008], ["N", 0.1708, 0.6685, 0.0102], ["N", 0.3338, 0.9996, 0.0149], ["N", 0.1664, 0.1681, 0.0151], ["N", 0.3386, 0.5048, 0.0114], ["N", 0.5033, 0.8341, 0.0144], ["N", 0.5018, 0.3297, 0.0157], ["N", 0.6675, 0.6645, 0.0149], ["N", 0.8364, 0.997, 0.014], ["N", 0.6708, 0.1695, 0.015], ["N", 0.8306, 0.4952, 0.0133], ["N", 0.0028, 0.8311, 0.0131], ["N", 0.0021, 0.3369, 0.0124], ["Ga", 0.1678, 0.6674, 0.0538], ["Ga", 0.3335, 0.9999, 0.0559], ["Ga", 0.1669, 0.1662, 0.0565], ["Ga", 0.3355, 0.5025, 0.0552], ["Ga", 0.5003, 0.8334, 0.0556], ["Ga", 0.5008, 0.3324, 0.0562], ["Ga", 0.666, 0.6666, 0.0564], ["Ga", 0.8335, 0.9993, 0.0555], ["Ga", 0.6667, 0.1675, 0.0559], ["Ga", 0.8321, 0.4973, 0.0556], ["Ga", 0.0019, 0.8341, 0.0557], ["Ga", 0.999, 0.334, 0.0554], ["N", 0.0, 0.5, 0.0694], ["N", 0.1667, 0.8333, 0.0694], ["N", 0.0, 0.0, 0.0694], ["N", 0.1667, 0.3333, 0.0694], ["N", 0.3333, 0.6667, 0.0694], ["N", 0.3333, 0.1667, 0.0694], ["N", 0.5, 0.5, 0.0694], ["N", 0.6667, 0.8333, 0.0694], ["N", 0.5, 0.0, 0.0694], ["N", 0.6667, 0.3333, 0.0694], ["N", 0.8333, 0.6667, 0.0694], ["N", 0.8333, 0.1667, 0.0694], ["Ga", 0.0, 0.5, 0.1113], ["Ga", 0.1667, 0.8333, 0.1113], ["Ga", 0.0, 0.0, 0.1113], ["Ga", 0.1667, 0.3333, 0.1113], ["Ga", 0.3333, 0.6667, 0.1113], ["Ga", 0.3333, 0.1667, 0.1113], ["Ga", 0.5, 0.5, 0.1113], ["Ga", 0.6667, 0.8333, 0.1113], ["Ga", 0.5, 0.0, 0.1113], ["Ga", 0.6667, 0.3333, 0.1113], ["Ga", 0.8333, 0.6667, 0.1113], ["Ga", 0.8333, 0.1667, 0.1113], ["N", 0.1667, 0.6667, 0.1251], ["N", 0.3333, 1.0, 0.1251], ["N", 0.1667, 0.1667, 0.1251], ["N", 0.3333, 0.5, 0.1251], ["N", 0.5, 0.8333, 0.1251], ["N", 0.5, 0.3333, 0.1251], ["N", 0.6667, 0.6667, 0.1251], ["N", 0.8333, 1.0, 0.1251], ["N", 0.6667, 0.1667, 0.1251], ["N", 0.8333, 0.5, 0.1251], ["N", 0.0, 0.8333, 0.1251], ["N", 1.0, 0.3333, 0.1251], ["Ga", 0.1667, 0.6667, 0.167], ["Ga", 0.3333, 1.0, 0.167], ["Ga", 0.1667, 0.1667, 0.167], ["Ga", 0.3333, 0.5, 0.167], ["Ga", 0.5, 0.8333, 0.167], ["Ga", 0.5, 0.3333, 0.167], ["Ga", 0.6667, 0.6667, 0.167], ["Ga", 0.8333, 1.0, 0.167], ["Ga", 0.6667, 0.1667, 0.167], ["Ga", 0.8333, 0.5, 0.167], ["Ga", 0.0, 0.8333, 0.167], ["Ga", 1.0, 0.3333, 0.167], ["N", 0.0, 0.5, 0.1807], ["N", 0.1667, 0.8333, 0.1807], ["N", 0.0, 0.0, 0.1807], ["N", 0.1667, 0.3333, 0.1807], ["N", 0.3333, 0.6667, 0.1807], ["N", 0.3333, 0.1667, 0.1807], ["N", 0.5, 0.5, 0.1807], ["N", 0.6667, 0.8333, 0.1807], ["N", 0.5, 0.0, 0.1807], ["N", 0.6667, 0.3333, 0.1807], ["N", 0.8333, 0.6667, 0.1807], ["N", 0.8333, 0.1667, 0.1807], ["Ga", 0.0, 0.5, 0.2227], ["Ga", 0.1667, 0.8333, 0.2227], ["Ga", 0.0, 0.0, 0.2227], ["Ga", 0.1667, 0.3333, 0.2227], ["Ga", 0.3333, 0.6667, 0.2227], ["Ga", 0.3333, 0.1667, 0.2227], ["Ga", 0.5, 0.5, 0.2227], ["Ga", 0.6667, 0.8333, 0.2227], ["Ga", 0.5, 0.0, 0.2227], ["Ga", 0.6667, 0.3333, 0.2227], ["Ga", 0.8333, 0.6667, 0.2227], ["Ga", 0.8333, 0.1667, 0.2227], ["N", 0.1667, 0.6667, 0.2364], ["N", 0.3333, 1.0, 0.2364], ["N", 0.1667, 0.1667, 0.2364], ["N", 0.3333, 0.5, 0.2364], ["N", 0.5, 0.8333, 0.2364], ["N", 0.5, 0.3333, 0.2364], ["N", 0.6667, 0.6667, 0.2364], ["N", 0.8333, 1.0, 0.2364], ["N", 0.6667, 0.1667, 0.2364], ["N", 0.8333, 0.5, 0.2364], ["N", 0.0, 0.8333, 0.2364], ["N", 1.0, 0.3333, 0.2364], ["H", 0.3333, 1.0, 0.2583], ["H", 0.1667, 0.1667, 0.2583], ["H", 0.3333, 0.5, 0.2583], ["H", 0.5, 0.8333, 0.2583], ["H", 0.6667, 0.6667, 0.2583], ["H", 0.6667, 0.1667, 0.2583], ["H", 0.8333, 0.5, 0.2583], ["H", 0.0, 0.8333, 0.2583], ["H", 1.0, 0.3333, 0.2583], ["O", 0.5282, 0.4592, 0.9638], ["Hf", 0.3768, 0.8831, 0.9313], ["O", 0.3311, 0.544, 0.7395], ["O", 0.9977, 0.5988, 0.736], ["N", 0.3312, 0.1602, 0.6505], ["O", 0.6049, 0.3031, 0.7427], ["O", 0.3876, 0.3422, 0.755], ["O", 0.6578, 0.7881, 0.963], ["O", 0.0709, 0.0522, 0.7975], ["O", 0.47, 0.3235, 0.9153], ["O", 0.281, 0.031, 0.8677], ["N", 0.3289, 0.1771, 0.9615], ["Si", 0.9809, 0.4838, 0.9272], ["Si", 0.8843, 0.6444, 0.8829], ["Si", 0.1653, 0.9122, 0.8891], ["N", 0.2886, 0.411, 0.8814], ["O", 0.7369, 0.6153, 0.8962], ["O", 0.852, 0.5803, 0.851], ["Hf", 0.1306, 0.1467, 0.6728], ["Hf", 0.5099, 0.1237, 0.8682], ["O", 0.4808, 0.785, 0.7101], ["Si", 0.6362, 0.1476, 0.6551], ["N", 0.3441, 0.1248, 0.7196], ["Si", 0.4434, 0.7132, 0.744], ["O", 0.8392, 0.3202, 0.9176], ["O", 0.1194, 0.115, 0.7452], ["Si", 0.6232, 0.7348, 0.8351], ["Si", 0.2776, 0.2178, 0.735], ["Hf", 0.5752, 0.5022, 0.7416], ["N", 0.5659, 0.4887, 0.6987], ["Si", 0.2526, 0.4588, 0.7114], ["O", 0.2166, 0.5911, 0.867], ["Hf", 0.7899, 0.9708, 0.6674], ["O", 0.003, 0.3388, 0.8745], ["O", 0.9484, 0.5786, 0.9053], ["O", 0.8608, 0.908, 0.7632], ["O", 0.0693, 0.9435, 0.6831], ["O", 0.391, 0.7241, 0.9574], ["O", 0.383, 0.0574, 0.7761], ["Si", 0.8511, 0.2718, 0.7859], ["O", 0.6196, 0.2845, 0.959], ["N", 0.1737, 0.8724, 0.6398], ["N", 0.7796, 0.6284, 0.7616], ["N", 0.5663, 0.8844, 0.9173], ["Hf", 0.5561, 0.6453, 0.6725], ["O", 0.6886, 0.8448, 0.8636], ["O", 0.5937, 0.2176, 0.6871], ["O", 0.6478, 0.816, 0.64], ["N", 0.1037, 0.4625, 0.7048], ["O", 0.3083, 0.6463, 0.6392], ["Hf", 0.5763, 0.2135, 0.7843], ["Hf", 0.2477, 0.2111, 0.8747], ["O", 0.9489, 0.5104, 0.9602], ["Hf", 0.5314, 0.5036, 0.8924], ["O", 0.2082, 0.8941, 0.9585], ["O", 0.3516, 0.9199, 0.6857], ["Hf", 0.331, 0.5523, 0.8408], ["Si", 0.9589, 0.6842, 0.7604], ["O", 0.4989, 0.6161, 0.9202], ["O", 0.7269, 0.8089, 0.6906], ["O", 0.988, 0.9919, 0.6393], ["Si", 0.0116, 0.4597, 0.7339], ["Si", 0.33, 0.9941, 0.6547], ["O", 0.2075, 0.416, 0.814], ["Hf", 0.5245, 0.352, 0.6642], ["O", 0.6608, 0.3052, 0.6406], ["Si", 0.4632, 0.3006, 0.8295], ["N", 0.0784, 0.8589, 0.7562], ["Hf", 0.0832, 0.2097, 0.8194], ["Hf", 0.1535, 0.4915, 0.6591], ["O", 0.9146, 0.219, 0.8109], ["Si", 0.538, 0.748, 0.9394], ["Si", 0.187, 0.0313, 0.9485], ["O", 0.1729, 0.032, 0.9134], ["O", 0.4908, 0.1668, 0.8259], ["Si", 0.7351, 0.7551, 0.7739], ["O", 0.9799, 0.6444, 0.7929], ["O", 0.5159, 0.0328, 0.7274], ["O", 0.0671, 0.1372, 0.8595], ["O", 0.2378, 0.2994, 0.7082], ["N", 0.4835, 0.0286, 0.6389], ["O", 0.3542, 0.786, 0.7549], ["N", 0.9533, 0.3404, 0.7575], ["Si", 0.5176, 0.1811, 0.719], ["O", 0.6949, 0.1358, 0.7782], ["O", 0.9576, 0.1286, 0.6849], ["Si", 0.4927, 0.9298, 0.6998], ["O", 0.2314, 0.8261, 0.9028], ["O", 0.0053, 0.8124, 0.8803], ["O", 0.6347, 0.0175, 0.6809], ["O", 0.9995, 0.4864, 0.6397], ["O", 0.7821, 0.3681, 0.799], ["O", 0.4831, 0.7317, 0.8234], ["Si", 0.8444, 0.2609, 0.8844], ["Si", 0.4855, 0.3098, 0.9489], ["N", 0.1291, 0.4842, 0.9233], ["O", 0.5357, 0.5785, 0.8519], ["O", 0.4936, 0.3233, 0.8641], ["O", 0.1537, 0.3157, 0.6433], ["O", 0.5672, 0.4021, 0.805], ["N", 0.5791, 0.6959, 0.7561], ["O", 0.2998, 0.2513, 0.8308], ["O", 0.0427, 0.0054, 0.9623], ["O", 0.3453, 0.5353, 0.6835], ["O", 0.4886, 0.0775, 0.9122], ["Hf", 0.6761, 0.1303, 0.9359], ["O", 0.8101, 0.1416, 0.9631], ["Si", 0.1621, 0.4591, 0.8897], ["Si", 0.6402, 0.934, 0.8831], ["Si", 0.0239, 0.8618, 0.6525], ["O", 0.7729, 0.0918, 0.8948], ["O", 0.7731, 0.1421, 0.6406], ["O", 0.8859, 0.7205, 0.6423], ["Si", 0.0304, 0.9799, 0.7663], ["Hf", 0.2886, 0.9268, 0.7471], ["N", 0.7314, 0.7274, 0.8105], ["Hf", 0.7952, 0.5609, 0.8106], ["N", 0.5354, 0.5058, 0.641], ["O", 0.7176, 0.2594, 0.8677], ["O", 0.51, 0.0079, 0.9636], ["O", 0.538, 0.9654, 0.8638]]}, "definitions": "The barrier for holes is the channel's valence edge less the insulator's, and that for electrons is the insulator's conduction edge less the channel's. By our own rule, the glass's valence edge passes over one filled level for every 20 anions, which in oxides usually puts it 0.2 to 0.7 eV under the highest, and with nitrogen can put it further. Its conduction edge passes over up to as many empty levels that are spread over fewer than ten atoms.", "run_times": ["r²SCAN and HSE06 on the channel's crystal (4 atoms): 11 s on 16 vCPUs (Intel Xeon).", "melt, quench and vibrations of the glass with PET-MAD, 6 runs (113 atoms): 1,573 to 2,464 s each on 4 vCPUs (AMD EPYC, Intel Xeon).", "r²SCAN relaxation of the glass in the DFT code, 6 runs (113 atoms): 252 to 396 s each on 16 vCPUs (AMD EPYC).", "levels of the glass in the DFT code, once with HSE06 and twice with dielectric-dependent PBE0, 6 runs (113 atoms): 564 to 727 s each on 16 vCPUs (AMD EPYC, Intel Xeon).", "melt and quench of the insulator on the channel with PET-MAD, 10 runs (289 atoms): 620 to 1,483 s each on 16 vCPUs (AMD EPYC, Intel Xeon).", "r²SCAN relaxation of the stack in the DFT code, 10 runs (379 atoms): 554 to 1,099 s each on 16 vCPUs (AMD EPYC, Intel Xeon)."]}